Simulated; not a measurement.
{"material": "amorphous SiO₂/largely crystalline HfO₂ with an oxide layer of 75% Ca and 25% Li", "family": "dipole layers between amorphous silica and largely crystalline hafnia", "design": {"dopant": "Ca", "codopant": "Li", "share": 25}, "added_cations_1e14_per_cm2": {"Ca": 5.44, "Li": 1.81}, "method": "Learned potentials made this structure. NEP89 quenched the two films, and PET-MAD relaxed them, and then, with every mass set to 25 u, melted the middle of the stack at 5000 K, held it at 3200 K for 4.5 ps, cooled it to 1400 K in 9 ps and then to 100 K, and relaxed it. r²SCAN at 500 eV (PAW, Γ point, dipole correction) then relaxed it for up to 12 steps, towards 0.12 eV/Å. Atoms tagged 0 stayed where the potentials put them, and those tagged 2 moved as one body. The undoped stacks' and crystalline oxides' values were calculated beforehand in the DFT code, with the same PAW files. A threshold shift is the vacuum step of a blank, which is the same stack with a layer of HfO₂, less this stack's.", "check_against_measurements": "This method missed its check: for six elements, differences between mean shifts were 0.32 V off, where 0.25 was allowed and predicting no change gives 0.44. That supports a large change's direction, and not its size. The other quantities are unchecked. No measured shift was compared for Ca. No measured shift was compared for Li.", "limits": "There is no silicon channel, gate metal or fixed charge, and the layer was put at the interface by hand. The potentials have no explicit long-range electrostatics. PET-MAD's energies favour large dipoles more than r²SCAN's do, so it probably exaggerates differences between layers. The slab's free faces can set its gap. The melt's height is fixed by an assumed volume for each oxide, which the added thickness mostly repeats.", "note": "This is one small glass. Its step scatters from glass to glass by 0.6 to 1.2 V, depending on the layer, so only the mean of many is a prediction. A state's shares are as the DFT code divides it among the atoms, and another division would give other shares.", "zero_of_the_shifts": "The blank only adds HfO₂ to HfO₂, which should shift nothing, yet its vacuum step lies 0.26 ± 0.05 V from that of the stack with no layer, for an unknown cause. So the zero of these shifts is unsure by about that much, and those from the blank were mostly more negative than the measured ones.", "threshold_shift_of_all_cells_V": {"mean": -0.834, "standard_error": 0.082, "cells": 124, "mean_from_the_stack_with_no_layer": -0.563}, "r2SCAN": {"vacuum_step_hafnia_less_silica_eV": -1.425, "slab_gap_eV": 4.048, "highest_filled_state_shares": {"O": 0.93, "Si": 0.02, "Hf": 0.02, "Li": 0.02, "Ca": 0.01}, "lowest_empty_state_shares": {"O": 0.39, "Si": 0.0, "Hf": 0.61, "Li": 0.0, "Ca": 0.0}, "threshold_shift_V": 0.459, "largest_force_left_eV_per_angstrom": 0.182, "dopants": {"Ca": {"effective_coordination_number": 4.72, "oxygen_bond_angstrom": 2.343, "share_of_its_oxygens_on_Si": 0.61, "share_of_its_oxygens_on_Hf": 0.44}, "Li": {"effective_coordination_number": 3.43, "oxygen_bond_angstrom": 1.934, "share_of_its_oxygens_on_Si": 0.43, "share_of_its_oxygens_on_Hf": 0.57}}, "Si_O_Si_bridges": 40, "oxygens_on_one_Si": 16, "O_O_bonds": 0}, "HSE06_on_that_structure": {"vacuum_step_hafnia_less_silica_eV": -1.573, "slab_gap_eV": 5.056}, "structure_from_the_learned_potentials": {"cell_angstrom": [10.5, 10.5, 28.0], "elements": "O Si Si Si O O O Si O O O O O O O Si O O Si Si O O Si O O Si O O Si O Si O Si O Si O O O Si O O O O O Si Si O O O Si O O O O Si O O Si O O O O O Si O Si O Si Si Si O O O O Hf O O O Hf Hf O Hf O Hf Hf O O Hf O O O O Hf O O O O Hf Hf O O O Hf O O Hf O O O O Hf O Hf Hf O O Hf Hf Hf O O O O O O O O O Hf O O Hf Hf Hf Hf O O O O Hf O O O O O O O Li O Ca Ca O Ca Ca O Ca Ca Li O", "tags": "000101011001010100111011011100010111100000010000100101010111101011000101121212111112222212121112122222221121222112121211212212111121221211222111111111111111111", "positions_angstrom": [[7.743, 0.365, 5.422], [9.655, 6.299, 8.041], [7.18, 1.645, 6.297], [7.166, 4.464, 12.29], [1.966, 5.513, 5.624], [2.772, 4.039, 9.577], [10.245, 7.582, 7.256], [1.719, 9.008, 10.042], [0.488, 10.1, 10.424], [6.762, 8.245, 5.228], [7.498, 1.3, 7.875], [7.091, 9.717, 12.55], [8.402, 5.485, 7.39], [3.102, 0.446, 13.2], [0.429, 5.288, 7.963], [9.291, 9.24, 15.715], [3.124, 0.401, 6.649], [3.268, 7.054, 7.386], [0.159, 6.585, 10.798], [2.61, 4.606, 11.106], [6.511, 5.615, 11.307], [9.973, 4.476, 5.671], [5.174, 6.47, 11.015], [3.825, 5.722, 11.595], [5.882, 6.712, 7.215], [7.582, 4.057, 18.44], [5.462, 8.021, 11.391], [7.078, 9.843, 9.963], [1.796, 0.036, 7.518], [5.55, 1.588, 6.098], [4.544, 6.226, 7.973], [1.239, 7.51, 9.998], [3.195, 3.532, 8.065], [9.464, 6.472, 9.651], [9.694, 2.72, 12.153], [8.635, 3.936, 11.76], [8.31, 7.977, 15.981], [1.057, 1.199, 8.413], [6.973, 10.341, 8.424], [4.412, 6.795, 5.088], [4.245, 4.676, 7.591], [9.366, 8.758, 5.236], [4.045, 2.17, 8.174], [1.104, 5.295, 11.234], [7.913, 9.271, 5.817], [8.308, 4.665, 5.993], [7.144, 5.593, 5.189], [2.264, 9.379, 8.564], [8.975, 1.377, 12.727], [2.872, 6.86, 5.809], [5.365, 10.351, 8.066], [4.809, 6.553, 9.471], [7.734, 9.245, 7.466], [2.529, 1.174, 10.637], [6.051, 6.814, 5.603], [0.04, 2.25, 10.776], [7.751, 3.126, 5.967], [6.13, 9.499, 11.308], [10.037, 9.318, 14.313], [2.786, 9.183, 11.251], [7.255, 5.171, 13.787], [1.903, 3.441, 7.053], [6.146, 3.237, 12.367], [0.908, 4.65, 6.53], [0.094, 3.275, 13.381], [3.362, 0.185, 11.657], [0.64, 10.018, 6.547], [0.274, 8.526, 6.056], [4.538, 0.976, 7.216], [0.999, 1.174, 10.067], [1.712, 7.989, 5.418], [4.963, 0.155, 11.322], [8.634, 0.38, 18.732], [2.161, 5.788, 21.09], [9.732, 2.206, 18.873], [10.134, 2.293, 20.884], [7.318, 2.635, 15.111], [2.162, 9.289, 21.093], [4.413, 2.199, 18.736], [4.521, 5.798, 18.659], [3.534, 4.044, 18.929], [9.844, 5.84, 18.829], [0.004, 9.179, 16.933], [3.627, 9.288, 22.491], [6.292, 0.545, 21.389], [7.407, 2.296, 21.091], [4.879, 5.794, 20.907], [6.292, 7.542, 21.389], [0.261, 2.391, 17.238], [4.922, 0.542, 22.863], [1.887, 7.242, 15.207], [7.738, 4.045, 22.907], [9.84, 9.245, 18.872], [6.118, 4.114, 19.129], [0.723, 4.076, 19.216], [7.404, 9.294, 21.094], [2.799, 9.335, 17.032], [3.627, 2.287, 22.491], [8.884, 2.293, 22.471], [10.176, 7.543, 22.838], [7.736, 0.546, 22.906], [10.133, 5.792, 20.884], [3.626, 5.788, 22.489], [4.879, 9.293, 20.908], [0.705, 7.596, 19.182], [1.804, 0.624, 17.317], [2.479, 7.537, 22.907], [8.774, 4.066, 19.527], [2.479, 4.038, 22.907], [4.923, 7.539, 22.864], [1.048, 0.538, 21.372], [3.07, 5.736, 17.171], [1.908, 7.416, 17.175], [1.047, 4.038, 21.369], [3.398, 0.459, 18.923], [2.479, 0.537, 22.912], [6.311, 4.289, 15.291], [8.884, 5.792, 22.471], [1.823, 4.053, 17.389], [5.727, 5.891, 16.897], [10.178, 4.04, 22.84], [8.071, 5.354, 17.57], [10.175, 0.542, 22.839], [4.923, 4.041, 22.865], [5.977, 7.432, 19.199], [4.88, 2.295, 20.908], [5.969, 0.563, 19.251], [6.042, 9.272, 17.304], [4.516, 9.286, 18.735], [3.463, 7.558, 18.778], [2.162, 2.286, 21.093], [7.058, 7.37, 17.413], [1.047, 7.539, 21.369], [8.883, 9.292, 22.471], [6.988, 0.718, 17.427], [7.406, 5.793, 21.092], [0.464, 5.843, 17.245], [7.957, 2.624, 17.765], [7.737, 7.542, 22.906], [6.292, 4.044, 21.39], [10.132, 9.292, 20.884], [2.893, 2.289, 17.246], [0.662, 0.496, 19.142], [8.642, 7.62, 18.734], [5.516, 1.996, 17.115], [8.4, 0.098, 15.995], [10.137, 7.226, 12.159], [4.505, 4.002, 12.788], [1.331, 0.812, 15.421], [0.49, 5.564, 13.92], [1.862, 9.391, 14.416], [4.532, 4.083, 14.677], [2.437, 2.511, 14.186], [9.276, 9.469, 12.225], [2.789, 3.538, 12.25], [6.745, 1.354, 13.313], [9.677, 1.925, 15.082], [3.214, 5.404, 15.27], [1.664, 4.229, 15.43]]}, "structure_after_r2SCAN": {"cell_angstrom": [10.5, 10.5, 28.0], "elements": "O Si Si Si O O O Si O O O O O O O Si O O Si Si O O Si O O Si O O Si O Si O Si O Si O O O Si O O O O O Si Si O O O Si O O O O Si O O Si O O O O O Si O Si O Si Si Si O O O O Hf O O O Hf Hf O Hf O Hf Hf O O Hf O O O O Hf O O O O Hf Hf O O O Hf O O Hf O O O O Hf O Hf Hf O O Hf Hf Hf O O O O O O O O O Hf O O Hf Hf Hf Hf O O O O Hf O O O O O O O Li O Ca Ca O Ca Ca O Ca Ca Li O", "tags": "000101011001010100111011011100010111100000010000100101010111101011000101121212111112222212121112122222221121222112121211212212111121221211222111111111111111111", "positions_angstrom": [[7.743, 0.365, 5.422], [9.655, 6.299, 8.041], [7.18, 1.645, 6.297], [7.049, 4.401, 12.352], [1.966, 5.513, 5.624], [2.706, 4.069, 9.528], [10.245, 7.582, 7.256], [1.675, 9.064, 10.052], [0.425, 10.147, 10.39], [6.762, 8.245, 5.228], [7.498, 1.3, 7.875], [6.94, 9.598, 12.488], [8.402, 5.485, 7.39], [3.276, 0.613, 13.154], [0.429, 5.288, 7.963], [9.177, 9.279, 15.428], [3.124, 0.401, 6.649], [3.268, 7.054, 7.386], [0.085, 6.617, 10.786], [2.482, 4.629, 11.041], [6.361, 5.746, 11.675], [9.973, 4.476, 5.671], [5.055, 6.461, 11.055], [3.651, 5.776, 11.545], [5.882, 6.712, 7.215], [7.345, 4.372, 18.16], [5.216, 8.061, 11.262], [7.081, 9.798, 9.947], [1.796, 0.036, 7.518], [5.55, 1.588, 6.098], [4.544, 6.226, 7.973], [1.19, 7.568, 10.05], [3.195, 3.532, 8.065], [9.414, 6.52, 9.626], [9.525, 2.772, 11.991], [8.47, 3.995, 11.617], [8.179, 8.014, 15.593], [1.057, 1.199, 8.413], [6.973, 10.341, 8.424], [4.412, 6.795, 5.088], [4.245, 4.676, 7.591], [9.366, 8.758, 5.236], [4.045, 2.17, 8.174], [0.983, 5.298, 11.15], [7.913, 9.271, 5.817], [8.308, 4.665, 5.993], [7.144, 5.593, 5.189], [2.264, 9.379, 8.564], [8.749, 1.426, 12.488], [2.872, 6.86, 5.809], [5.365, 10.351, 8.066], [4.942, 6.345, 9.478], [7.734, 9.245, 7.466], [2.456, 1.238, 10.621], [6.051, 6.814, 5.603], [-0.066, 2.311, 10.656], [7.751, 3.126, 5.967], [6.022, 9.45, 11.209], [9.945, 9.483, 14.051], [2.68, 9.297, 11.316], [7.277, 4.702, 13.963], [1.903, 3.441, 7.053], [5.986, 3.219, 12.213], [0.908, 4.65, 6.53], [-0.091, 3.293, 13.237], [3.355, 0.291, 11.605], [0.64, 10.018, 6.547], [0.274, 8.526, 6.056], [4.538, 0.976, 7.216], [0.934, 1.222, 10.04], [1.712, 7.989, 5.418], [4.929, 0.183, 11.141], [8.344, 0.729, 18.345], [1.883, 6.05, 20.732], [9.482, 2.508, 18.5], [9.856, 2.555, 20.526], [6.794, 2.042, 15.04], [1.884, 9.55, 20.735], [4.134, 2.454, 18.45], [4.274, 6.057, 18.342], [3.264, 4.287, 18.642], [9.588, 6.148, 18.482], [-0.133, 9.24, 16.662], [3.349, 9.549, 22.133], [6.014, 0.806, 21.031], [7.129, 2.557, 20.734], [4.601, 6.055, 20.549], [6.014, 7.804, 21.031], [0.051, 2.582, 16.88], [4.644, 0.803, 22.506], [1.691, 7.457, 14.96], [7.46, 4.306, 22.55], [9.517, 9.557, 18.52], [5.883, 4.404, 18.838], [0.44, 4.318, 18.857], [7.126, 9.556, 20.736], [2.656, 9.576, 16.714], [3.349, 2.549, 22.133], [8.606, 2.554, 22.114], [9.898, 7.805, 22.48], [7.458, 0.807, 22.548], [9.854, 6.054, 20.526], [3.348, 6.049, 22.131], [4.601, 9.555, 20.55], [0.413, 7.846, 18.862], [1.594, 0.847, 17.038], [2.201, 7.799, 22.549], [8.518, 4.317, 19.247], [2.201, 4.299, 22.549], [4.644, 7.801, 22.506], [0.769, 0.8, 21.014], [2.82, 5.981, 16.897], [1.668, 7.683, 16.91], [0.769, 4.299, 21.011], [3.124, 0.7, 18.61], [2.201, 0.799, 22.554], [5.971, 3.908, 15.328], [8.606, 6.053, 22.113], [1.608, 4.301, 17.092], [5.483, 6.053, 16.615], [9.9, 4.301, 22.482], [7.838, 5.684, 17.335], [9.897, 0.804, 22.481], [4.644, 4.303, 22.507], [5.72, 7.71, 18.815], [4.602, 2.556, 20.55], [5.679, 0.857, 18.813], [5.823, 9.551, 16.881], [4.29, 9.546, 18.331], [3.209, 7.824, 18.482], [1.884, 2.548, 20.735], [6.794, 7.592, 17.009], [0.768, 7.8, 21.011], [8.605, 9.554, 22.114], [6.766, 1.02, 16.914], [7.128, 6.055, 20.734], [0.208, 6.076, 16.895], [7.737, 3.026, 17.319], [7.459, 7.804, 22.548], [6.014, 4.305, 21.032], [9.854, 9.554, 20.526], [2.666, 2.516, 16.907], [0.384, 0.75, 18.802], [8.352, 7.945, 18.355], [5.294, 2.565, 16.866], [8.322, 0.108, 15.828], [10.006, 7.238, 12.128], [4.379, 4.008, 12.638], [1.158, 0.923, 15.129], [0.127, 5.728, 13.958], [1.819, 9.531, 14.137], [4.312, 4.08, 14.511], [2.307, 2.656, 14.084], [9.112, 9.472, 12.011], [2.694, 3.515, 12.12], [6.467, 1.248, 12.997], [9.55, 1.822, 14.765], [3.047, 5.642, 14.993], [1.517, 4.467, 15.147]]}, "run_times": ["melt and quench of 2 cells with the learned potential PET-MAD, 64 runs (159 atoms): 1,928 to 5,851 s each on 4 vCPUs (AMD EPYC, Intel Xeon).", "r²SCAN relaxation, 124 runs (159 atoms): 124 to 1,254 s each on 16 vCPUs (AMD EPYC, Intel Xeon).", "HSE06 single point, 4 runs (159 atoms): 362 to 1,818 s each on 16 vCPUs (AMD EPYC, Intel Xeon)."]}